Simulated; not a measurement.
{"formula": "Ce2Ac3UN6", "space_group": "C2/m", "property": "band gap", "method": {"name": "HSE06, without phonons or spin–orbit coupling", "program": "dft", "known_error": "In our tests HSE06 left no gap in two magnets that are measured to have one of about 1 eV or more."}, "notes": ["The calculation keeps the crystal's symmetry, so it could miss a gap that needs orbitals or charges to order, or atoms to pair.", "The remaining notes are on the crystal's structure and ground state.", "r²SCAN leaves the 4f electron of trivalent Ce at the Fermi level, which can make an insulator a metal. A partly filled 4f shell has several states in r²SCAN, and a calculation can end in one that is up to 0.1 eV per atom above the lowest.", "A partly filled 5f shell has several states in r²SCAN, and a calculation can end in one that is up to 0.1 eV per atom above the lowest, with another gap and another ranking of the magnetic orders. In our tests, r²SCAN's volumes for metals with moments on uranium ran from 4% too small to 7% too large. In our tests against measurement, r²SCAN bound U₂N₃ too strongly, by 0.12 to 0.15 eV per atom, though it had UN's formation energy right.", "DFT can miss strong correlation in the 5f bands of uranium, so the real states at the Fermi level may be quite different.", "r²SCAN can give a metal moments that are too large, or that the real one lacks, and can choose the wrong order."], "caution": "Some of these results are doubtful; see the notes after them.", "values": {"band_gap_eV": 0.0, "sizes_of_the_largest_moments_within_atomic_spheres_μB": {"U": 0.95, "Ce": 0.89}}, "structure": {"cell": {"a": 6.386, "b": 11.026, "c": 6.469, "beta": 109.14}, "sites": [["Ce", "4g", 0, 0.1664, 0], ["Ac", "2c", 0, 0, 0.5], ["Ac", "4h", 0, 0.3306, 0.5], ["U", "2b", 0, 0.5, 0], ["N", "4i", 0.2646, 0, 0.2137], ["N", "8j", 0.2196, 0.3477, 0.2016]], "relaxed_in": "r²SCAN", "starting_structure": "a calculated one from the Alexandria database"}, "ground_state": {"method": "r²SCAN", "program": "dft", "energy_above_hull_meV_per_atom": 5, "band_gap_eV": 0.0, "band_gap_with_spin_orbit_eV": 0.0, "magnetic_order": "antiferromagnetic"}, "notes_on_the_results": {"notes": ["HSE06's run for the gap ends with other moments than the ground state's: the net moment per formula unit goes from 0.00 to 0.37 μB.", "The remaining notes are on the crystal's structure and ground state.", "The ground state's moments on uranium are the spins alone, without the orbital moments that spin–orbit coupling brings. The real moments on uranium, and their order, may be quite different, and in many such metals they vanish."]}, "run_times": {"this_property": ["HSE06 single point with band energies, 2 runs (24 atoms, 8 k-points, bands at 5 k-points, spin-polarised): 8.0 to 17 min each on 32 vCPUs.", "PBEsol+U single point, 3 runs (24 atoms, 9 k-points, spin-polarised): 35 to 83 s each on 4 vCPUs (Intel Xeon), summing to 2.6 min.", "PBEsol+U search for the lowest filling of the orbitals (24 atoms, 9 k-points, spin-polarised, light settings): 4.1 min on 4 vCPUs (Intel Xeon).", "Together these used 14 vCPU-hours."]}}